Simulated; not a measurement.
{"material": "A free film of polar orthorhombic (Pca2₁) HfO2 with (011) faces, 8 layers of cations thick, at its crystal's own lattice, with 1 × (OH⁻ added on the polarisation's positive face and H⁺ added on its negative one) in the cell", "series": ["A free film of polar orthorhombic (Pca2₁) HfO2 with (011) faces, 8 layers of cations thick, at its crystal's own lattice. What changes is what cancels the polarisation's bound charge.", "A free film of a compound in the phase polar orthorhombic (Pca2₁) with (011) faces, 8 layers of cations thick, at its crystal's own lattice, with 1 × (OH⁻ added on the polarisation's positive face and H⁺ added on its negative one) in the cell. What changes is the compound.", "A free film of polar orthorhombic (Pca2₁) HfO2 with (011) faces, at its crystal's own lattice, with 1 × (OH⁻ added on the polarisation's positive face and H⁺ added on its negative one) in the cell. What changes is the thickness.", "A free film of polar orthorhombic (Pca2₁) HfO2 with (011) faces, 8 layers of cations thick, with 1 × (OH⁻ added on the polarisation's positive face and H⁺ added on its negative one) in the cell. What changes is the strain.", "A free film of polar orthorhombic (Pca2₁) HfO2 with (011) faces, 8 layers of cations thick, at its crystal's own lattice, with n × (OH⁻ added on the polarisation's positive face and H⁺ added on its negative one) in the cell. What changes is the number n."], "method": "Plane-wave PAW DFT in VASP 6.6.1, with static nuclei and a 600 eV cutoff, on a neutral periodic film of Hf16O33H2 with 14 Å of vacuum and a dipole correction. It was cut from the crystal's r²SCAN+rVV10 structure (indexed on a cell of 5.225, 5.015 and 5.038 Å at 90.0°, 90.0° and 90.0°), with a face of 5.225 × 7.108 Å at 90.0°. Energies are on a 2×1 k-mesh that is shifted off Γ. Levels are on a 2×2 one with Γ, which can miss a band's edge, and so are HSE06's energies, as differences from r²SCAN+rVV10's. One-shot HSE06 is HSE06's energy and levels on r²SCAN+rVV10's orbitals, without self-consistency. There is no vibrational energy, substrate or electrode. The learned potential PET-MAD, with an electrostatic term of ours, relaxed 792 arrangements of a face on 1 cut of the crystal, with the inside held, and then 34 whole films. It also relaxed 5 starts made from the forms that like films take at another thickness or strain, in a smaller cell or in a like compound. With steps from PET-MAD, r²SCAN+rVV10 relaxed 3 structures, and this is the lowest that keeps the phase. The others ended +0.01 and +0.22 eV from it. No larger cell was searched, and no other phase unless this film or a like one fell into it. Every atom was free, with no symmetry. The other functionals' values are single points on that structure and on its crystal's. By our own marks, a film keeps its phase if at most a twentieth of its middle layers' bonds break, as few are new, and as vectors they lie within 0.35 Å of the crystal's on average. A bond that moves by over 1.2 Å counts as broken.", "known_errors": ["We have no measured energy for this sort of ending.", "The crystals' ionisation energies in HSE06, one-shot or self-consistent, against 9 from photoemission on oxides and GaN: 7% off on average (our mark is 10%), and 3 are too large in size; the changes between them are 71% off (mark 50%), and 24 of 27 go the right way. This missed our marks.", "A search with twice the effort, from another seed, found a lower form, by over 0.02 J/m², in 3 of 34 films with an ending or moved ions that keep their phase. The largest gain was 0.09 J/m², or 8% of their mean surface energy.", "The records give the forms so found, but a film with no such start may have missed as much.", "With hydrogen on the faces, the levels depend on which of several nearly tied arrangements is lowest. In 33 of our first 94 watered films with several forms, those within 0.1 eV of each other differed by over 0.5 eV in the vacuum's step, and by up to 1.9 eV, or 30% of an ionisation energy.", "In PBEsol, Quantum ESPRESSO's energies for each area differ from VASP's by 1.1% on average, in 82 of our bare films.", "On average over the 348 of our bare HfO2 films that had both, one-shot HSE06 differs from self-consistent HSE06 by 0.3% in the energy for each area, +0.05 eV (+0.6%) in the ionisation energy and +0.13 eV (+2.5%) in the gap.", "Another code, our DFT code, with its own PAW files, puts the polar, antipolar and tetragonal crystals' r²SCAN+rVV10 energies over the monoclinic's within 2.1 meV per cation of VASP's, and within 3.5%."], "doubts": ["Some of these results are doubtful; see the notes after them."], "thickness_at_the_crystal's_density_nm": 1.42, "r²SCAN+rVV10_phase": "Of the 81 bonds that its middle has as cut, it has broken 0, and it has made 1 new. As vectors they lie 0.10 Å from the crystal's. The coordination there is 6.8. So it keeps its phase.", "energies": {"about": "The film's energy over that of its crystal and the gases, for the area of its two faces, so it's their mean. The cell takes up 1 H2O, as free molecules at 0 K.", "surface_energy_J_per_m2": {"r²SCAN+rVV10": 1.474, "r²SCAN": 1.242, "PBEsol": 1.147, "LDA": 1.307, "one-shot HSE06": 1.133, "HSE06": 1.128, "spread_as_percent_of_the_main_value": 23}, "the_compound's_usual_phase": "monoclinic (P2₁/c)", "the_film's_energy_over_that_phase's_crystal_and_the_gases_meV_per_cation": {"r²SCAN+rVV10": 471.8, "r²SCAN": 421.6, "PBEsol": 392.3, "LDA": 427.3, "one-shot HSE06": 400.0, "HSE06": 399.2}, "its_own_crystal's_part_of_that_meV_per_cation": {"r²SCAN+rVV10": 44.8, "r²SCAN": 61.7, "PBEsol": 60.0, "LDA": 48.6, "one-shot HSE06": 71.9, "HSE06": 72.4}, "energy_of_the_change_from_the_bare_film_eV": {"for": "each pair of charges", "r²SCAN+rVV10": -3.163, "r²SCAN": -2.995, "PBEsol": -2.81, "LDA": -3.119, "one-shot HSE06": -2.773, "HSE06": -2.761, "methods_agree_on_the_sign": "yes"}}, "r²SCAN+rVV10_stress": {"about": "The film's stress beyond its crystal's, as the mean of its two faces. It's positive where a face would shrink, and x is along the cell's first axis.", "surface_stress_N_per_m": {"xx": -0.26, "yy": 4.03, "xy": 0.09}}, "r²SCAN+rVV10_polarisation": {"the_crystal's_bound_charge_by_formal_charges": "0.91 e on each face of the cell (39 μC/cm²), positive on the bottom", "opposite_charge_of_the_moved_ions_e": 1, "cations'_mean_shift_against_the_anions_along_x_y_and_the_normal_A": {"in_the_crystal": [0.0, 0.204, -0.203], "in_the_film's_middle": [0.005, 0.217, -0.213]}, "about_that_shift": "The film's is the crystal's, plus the mean change in each middle cation's offset from the centre of the 8 anions that are its nearest in the unstrained crystal.", "that_shift_in_the_middle_along_the_crystal's_as_percent_of_it": 106}, "levels_eV": {"the_top's_vacuum_over_the_bottom's": {"r²SCAN+rVV10": -1.31, "r²SCAN": -1.33, "PBEsol": -1.17, "LDA": -1.11, "HSE06": -1.49}, "about_the_edges": "Against the vacuum beside each face. The film's own edges are its last filled and first empty levels, wherever in the film they lie. The crystal's edges are those of the bulk, placed by the mean potential at the middle layers' cations, so they leave out surface states and confinement.", "the_film's_own_edges": {"r²SCAN+rVV10": {"top": {"ionisation_energy": 5.64, "electron_affinity": 1.57}, "bottom": {"ionisation_energy": 6.96, "electron_affinity": 2.89}, "gap": 4.07}, "one-shot HSE06": {"top": {"ionisation_energy": 6.4, "electron_affinity": 1.23}, "bottom": {"ionisation_energy": 7.72, "electron_affinity": 2.55}, "gap": 5.16}, "HSE06": {"top": {"ionisation_energy": 6.23, "electron_affinity": 1.31}, "bottom": {"ionisation_energy": 7.73, "electron_affinity": 2.8}, "gap": 4.92}}, "the_crystal's_edges": {"r²SCAN+rVV10": {"top": {"ionisation_energy": 6.18, "electron_affinity": 1.17}, "bottom": {"ionisation_energy": 7.5, "electron_affinity": 2.49}, "gap": 5.01}, "one-shot HSE06": {"top": {"ionisation_energy": 6.93, "electron_affinity": 0.66}, "bottom": {"ionisation_energy": 8.25, "electron_affinity": 1.98}, "gap": 6.27}, "HSE06": {"top": {"ionisation_energy": 6.84, "electron_affinity": 0.66}, "bottom": {"ionisation_energy": 8.33, "electron_affinity": 2.16}, "gap": 6.18}}, "change_in_the_crystal's_ionisation_energy_from_the_bare_film_as_the_faces'_mean": {"r²SCAN+rVV10": 0.49, "one-shot HSE06": 0.48, "HSE06": 0.54, "methods_agree_on_the_sign": "yes"}}, "r²SCAN+rVV10_structure": {"about": "Coordinations are Hoppe's effective ones, with their weighted bond lengths. An anion's charge is Bader's, with its hydrogens'. A face's anions are those down to 1.2 Å under its outer layer of cations.", "space_group_within_0.05_A": "P1", "its_cut_leaves_two_like_faces": false, "the_crystal": {"coordination": 6.8, "bond_A": 2.131, "bader_charge_e": 2.66, "anions": ["4 O on 3 cations at 2.10 Å, -1.32 e", "4 O on 4 cations at 2.17 Å, -1.34 e"]}, "layers_of_cations_from_the_top": {"coordination": [5.3, 6.9, 6.7, 6.8, 6.7, 6.8, 6.5, 5.6], "bond_A": [2.08, 2.137, 2.129, 2.13, 2.131, 2.134, 2.126, 2.074], "bader_charge_e": [2.61, 2.67, 2.66, 2.66, 2.66, 2.66, 2.64, 2.61]}, "spacings_between_them_A": [1.603, 1.861, 1.737, 1.822, 1.72, 1.969, 1.382], "their_changes_from_the_crystal's_percent": [-9.8, 4.7, -2.3, 2.5, -3.2, 10.8, -22.2], "each_face's_anions_and_any_foreign_ones_inside": {"top": ["1 O on 2 cations at 2.05 Å, -1.31 e", "3 O on 3 cations at 2.11 Å, -1.31 e", "1 OH on 2 cations at 2.19 Å, -0.71 e"], "bottom": ["1 O on 2 cations at 1.98 Å, -1.26 e", "3 O on 3 cations at 2.09 Å, -1.29 e", "1 OH on 1 cation at 1.93 Å, -0.63 e"]}, "cell_A": [[5.225, 0.0, 0.0], [0.0, 7.108, 0.0], [0.0, 0.0, 29.7]], "fractional_positions": {"H": "0.0106 0.9058 0.7644; 0.0611 0.8626 0.2356", "O": "0.4018 0.9732 0.7621; 0.2708 0.4989 0.7459; 0.8785 0.8771 0.7426; 0.7370 0.4547 0.7364; 0.1279 0.2103 0.7006; 0.2326 0.7525 0.6848; 0.6327 0.1394 0.6827; 0.7290 0.7166 0.6748; 0.3610 0.4633 0.6428; 0.8635 0.3960 0.6263; 0.2625 0.0043 0.6247; 0.7611 0.9625 0.6138; 0.1267 0.7158 0.5823; 0.2334 0.2564 0.5647; 0.6284 0.6417 0.5644; 0.7354 0.2167 0.5552; 0.3732 0.9638 0.5240; 0.2671 0.5100 0.5050; 0.8733 0.8919 0.5038; 0.7601 0.4677 0.4958; 0.1277 0.2163 0.4647; 0.6179 0.1311 0.4451; 0.2425 0.7627 0.4435; 0.7407 0.7168 0.4336; 0.8523 0.3738 0.3949; 0.3150 0.4716 0.3928; 0.2504 0.0197 0.3827; 0.7516 0.9711 0.3713; 0.6775 0.6160 0.3337; 0.1699 0.7366 0.3324; 0.2588 0.2552 0.3191; 0.7719 0.2429 0.3164; 0.9963 0.9516 0.2568", "Hf": "0.4546 0.2341 0.7363; 0.5168 0.7189 0.7341; 0.0172 0.4914 0.6876; 0.9657 0.9715 0.6748; 0.4615 0.7384 0.6205; 0.5290 0.2299 0.6166; 0.0309 0.9947 0.5609; 0.9640 0.4763 0.5592; 0.4677 0.2402 0.5014; 0.5352 0.7324 0.4961; 0.0343 0.5042 0.4463; 0.9618 0.9865 0.4353; 0.4691 0.7501 0.3781; 0.5284 0.2319 0.3709; 0.0050 0.4724 0.3364; 0.0266 0.0208 0.3195"}}, "notes_on_the_results": {"doubts": ["The bare film that its change counts from is only metastable, 0.36 J/m² over one that has left the phase, in r²SCAN+rVV10."]}, "run_times": ["a crystal's r²SCAN+rVV10 relaxation in VASP, with steps from PET-MAD (12 atoms): 430 s on 8 vCPUs (AMD EPYC).", "a search of the faces with the learned potential PET-MAD, 5 runs (48 to 51 atoms): 299 to 459 s each on 16 vCPUs (AMD EPYC, Intel Xeon).", "a film's r²SCAN+rVV10 relaxation in VASP, with steps from PET-MAD, 10 runs (48 to 51 atoms): 401 to 2,194 s each on 16 vCPUs (AMD EPYC, Intel Xeon).", "relaxations with the learned potential PET-MAD, 4 runs (48 to 51 atoms): 28 to 146 s each on 8 vCPUs (AMD EPYC, Intel Xeon).", "a film's single points in VASP, in r²SCAN+rVV10, r²SCAN, PBEsol and the LDA, with Bader's charges by critic2, 2 runs (48 to 51 atoms): 600 to 708 s each on 16 vCPUs (AMD EPYC, Intel Xeon).", "a film's one-shot HSE06 single point in VASP, after one in r²SCAN+rVV10, 2 runs (48 to 51 atoms): 543 to 608 s each on 16 vCPUs (Intel Xeon).", "a film's HSE06 single point in VASP, after one in r²SCAN+rVV10, 2 runs (48 to 51 atoms): 2,750 to 4,595 s each on 32 vCPUs (AMD EPYC, Intel Xeon).", "a crystal's single points in VASP, in r²SCAN+rVV10, r²SCAN, PBEsol and the LDA, with Bader's charges by critic2, 2 runs (12 atoms): 138 to 257 s each on 8 vCPUs (AMD EPYC, Intel Xeon).", "a crystal's one-shot HSE06 single point in VASP, after one in r²SCAN+rVV10, 3 runs (12 atoms): 124 to 135 s each on 8 vCPUs (AMD EPYC, Intel Xeon).", "a crystal's HSE06 single point in VASP, after one in r²SCAN+rVV10, 3 runs (12 atoms): 583 to 711 s each on 32 vCPUs (AMD EPYC).", "a crystal's r²SCAN+rVV10 relaxation in VASP, with steps from PET-MAD (12 atoms): 473 s on 16 vCPUs (AMD EPYC).", "a crystal's single points in VASP, in r²SCAN+rVV10, r²SCAN, PBEsol and the LDA, with Bader's charges by critic2 (12 atoms): 176 s on 16 vCPUs (AMD EPYC).", "a molecule's r²SCAN+rVV10 relaxation in VASP, and its single points in the other functionals (3 atoms): 457 s on 16 vCPUs (AMD EPYC)."]}